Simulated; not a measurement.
{"formula": "GdBN2", "space_group": "R-3c", "property": "band gap", "method": {"name": "HSE06, without phonons or spin–orbit coupling", "program": "dft", "known_error": "In our tests on 150 semiconductors to which it gave 1 to 4 eV, HSE06 missed the measured gap by 0.3 eV on average, and was up to about 1 eV too narrow in ionic ones."}, "notes": ["HSE06 with spin–orbit coupling isn't set up here for magnets.", "The remaining notes are on the crystal's structure and ground state.", "r²SCAN can choose the wrong magnetic order, or give one to a crystal that really has none."], "caution": "The crystal's structure or ground state is in some doubt; see the notes after the results.", "structure": {"cell": {"a": 11.897, "c": 6.74}, "sites": [["Gd", "18e", 0.4539, 0, 0.25], ["B", "18e", 0.1212, 0, 0.25], ["N", "18e", 0.2442, 0, 0.25], ["N", "18e", 0.8754, 0, 0.25]], "relaxed_in": "r²SCAN", "starting_structure": "a calculated one from the Materials Project"}, "values": {"band_gap_eV": 3.41, "gap_type": "direct", "valence_top_at": "Γ", "conduction_bottom_at": "Γ", "least_direct_gap_eV": 3.41, "band_gap_with_spin_orbit_eV": null}, "ground_state": {"method": "r²SCAN", "program": "dft", "energy_above_hull_meV_per_atom": 0, "band_gap_eV": 2.71, "magnetic_order": "antiferromagnetic", "kind_of_order_is_decided_in_this_method": false}, "notes_on_the_results": {"notes": ["The remaining notes are on the crystal's structure and ground state.", "Learned potentials relaxed some other structures of this formula and put them higher, and DFT didn't calculate them, so one may still be lower.", "The magnetic order is undecided, since the lowest states are too close to rank with confidence.", "The gap depends on the order: in r²SCAN and on the same k-points, another state, with a net moment of 2.3 μB per formula unit, has a gap that is 0.11 eV narrower."]}, "run_times": {"this_property": ["HSE06 single point with band energies (24 atoms, 3×3×3 k-mesh, bands at 6 k-points, spin-polarised): 66 s on 16 vCPUs (AMD EPYC)."]}}